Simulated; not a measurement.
{"material": "amorphous Si₇₇B₂₃ oxide", "nominal_atomic_percent": {"B": 7.97, "O": 65.34, "Si": 26.69}, "how_its_cells_were_made": "The learned potential PET-MAD-S 1.6 cooled 6 melts of about 100 atoms (starting temperature 4500 K) at 120 K/ps, with its pressure corrected to DFT's, to 45% of their starting temperature, and then to 300 K in a few ps. VASP, in r²SCAN+rVV10 without spin, then relaxed each glass's atoms and volume at 0 K. Springs kept the hot anions from pairing. So fast a quench leaves more disorder than a real glass has, and the composition may really crystallise or unmix.", "cell": "Number 6 of 6. One cell's values scatter about the glass's.", "atoms_in_the_cell": {"B": 8, "O": 64, "Si": 26}, "structure": {"method": "A learned potential's quench, last relaxed in r²SCAN+rVV10 by our DFT code.", "cubic_cell_side_angstrom": 11.371, "positions_angstrom": {"B": [[10.66, 3.98, 5.72], [5.28, 1.25, 1.72], [3.6, 3.8, 6.68], [9.86, 10.7, 9.15], [0.11, 9.07, 2.07], [6.69, 9.4, 5.51], [1.61, 0.93, 3.25], [4.05, 1.47, 6.02]], "O": [[7.73, 2.55, 10.4], [10.55, 9.86, 9.98], [9.72, 7.55, 4.08], [7.14, 6.37, 7.22], [0.42, 0.47, 11.11], [5.14, 0.81, 5.56], [4.69, 6.1, 1.28], [0.6, 7.58, 5.31], [0.01, 3.78, 6.88], [10.19, 10.74, 5.36], [7.35, 8.22, 5.31], [3.37, 4.0, 1.63], [9.93, 10.42, 7.82], [3.47, 9.71, 7.53], [5.81, 3.85, 0.48], [9.49, 7.02, 6.47], [5.69, 0.98, 3.0], [11.22, 1.18, 7.06], [0.68, 0.69, 4.2], [9.22, 0.45, 9.65], [9.49, 10.63, 0.83], [3.97, 1.52, 1.39], [4.87, 5.68, 3.99], [3.45, 3.56, 8.02], [5.18, 2.56, 9.74], [5.57, 4.94, 8.6], [7.71, 9.24, 10.78], [7.94, 5.64, 4.78], [6.88, 5.38, 2.43], [1.09, 10.33, 6.7], [3.45, 5.06, 6.19], [5.89, 7.82, 2.8], [9.63, 1.02, 3.38], [0.56, 9.58, 0.89], [7.56, 1.58, 4.82], [3.96, 2.82, 5.81], [10.94, 9.94, 3.01], [6.78, 10.42, 4.58], [3.76, 4.69, 10.47], [0.75, 2.4, 9.17], [4.83, 7.43, 7.79], [10.75, 5.19, 5.07], [5.93, 9.59, 6.62], [8.42, 3.44, 3.21], [11.29, 7.71, 2.11], [1.85, 2.2, 2.84], [6.99, 10.02, 1.8], [4.39, 9.86, 2.55], [6.48, 7.13, 9.76], [10.3, 2.51, 11.01], [9.6, 2.75, 8.51], [6.18, 1.28, 0.67], [9.42, 5.71, 2.4], [5.33, 8.68, 0.33], [1.7, 2.6, 0.25], [8.79, 8.17, 1.59], [3.32, 7.52, 5.28], [3.02, 0.81, 6.63], [2.19, 5.96, 3.9], [9.88, 2.94, 5.27], [5.55, 9.52, 9.2], [3.16, 10.25, 4.95], [2.28, 11.25, 2.68], [2.06, 8.67, 3.25]], "Si": [[2.67, 10.6, 6.46], [9.16, 2.06, 9.91], [10.93, 10.51, 0.04], [6.01, 6.46, 8.35], [1.92, 7.51, 4.39], [6.23, 2.53, 11.0], [4.4, 4.67, 0.59], [11.1, 2.54, 7.9], [7.95, 6.84, 5.92], [2.71, 2.54, 1.51], [0.47, 2.04, 10.74], [8.89, 2.24, 4.17], [10.55, 6.8, 5.27], [10.66, 11.25, 3.92], [9.78, 7.28, 2.5], [4.46, 3.93, 9.21], [5.57, 6.25, 2.64], [6.26, 8.64, 10.36], [3.55, 5.93, 4.86], [5.64, 9.11, 1.87], [4.92, 9.06, 7.76], [6.31, 0.61, 4.46], [8.2, 5.04, 3.27], [3.01, 10.0, 3.37], [10.98, 11.0, 6.75], [8.27, 9.56, 0.91]]}}, "density": {"method": "The volume that VASP's r²SCAN+rVV10 gave after the learned potential's quench.", "known_error": "It was 4% from the measured density (root mean square) in 45 oxide glasses and dense films.", "g_per_cm3": 2.08}, "thermal_conductivity": {"method": "Calculated by the harmonic theory of Allen and Feldman, in r²SCAN+rVV10 without spin, by our plane-wave PAW DFT code. That relaxed the cell's atoms again at its volume, to 0.003 eV/Å, and found its force constants by perturbation theory, at 500 eV and Γ. They were interpolated to 4×4×4 wavevectors, with the long-ranged forces of the Born charges. A mode's diffusivity sums its couplings to the others by the heat flux, and we gave that sum's delta function a Gaussian's standard deviation of 1.7 meV, which is four spacings of the lower half of the modes. The modes have Bose–Einstein statistics, and the structure is frozen at every temperature. Anharmonicity, the long free paths of sound waves, any electrons' heat and a film's interfaces are left out.", "known_error": "It usually reads low, and it failed its check on films. For about 55 bulk oxide glasses at room temperature, it gave a median 0.8 of the measured value, and 0.65 to 1.1 for eight in ten. About a quarter of those were measured as diffusivities, which we multiplied by our own heat capacities. For 19 oxide and nitride films the median was 0.8 too, but that range was 0.5 to 1.6, and it predicted the changes between one laboratory's films no better than assuming none. In–Zn and In–Ga–Zn oxides read 0.45 to 0.75, and no oxide of Hf or Zr could be checked. Other temperatures are nearly unchecked, and the cold values can be much lower still, as Si₃N₄'s was at 100 K.", "at_300_k_w_per_m_k": 0.808, "along_x_y_and_z_at_300_k_w_per_m_k": [0.799, 0.724, 0.9], "by_temperature_w_per_m_k": {"100 K": 0.406, "150 K": 0.557, "200 K": 0.665, "250 K": 0.745, "300 K": 0.808, "400 K": 0.896, "500 K": 0.953, "600 K": 0.991}}, "dielectric_response": {"method": "Perturbation theory in r²SCAN+rVV10 by our DFT code, on a shifted 2×2×2 mesh, with the ions' part from the harmonic modes at Γ. One soft mode can dominate that part in a cell.", "known_error": "These weren't themselves checked against measurements. In 356 oxide cells both constants were a median 2% above those of a method in VASP, whose static constant erred by about 25% against measured oxides. That one was 1.6 to 1.8 times too high for five of nine films with much La or Zr, and only 0.4 to 0.6 of the four highest measured constants, those of Nb₂O₅, SrTa₂O₆, LaLuO₃ and a bismuth borate.", "electronic_dielectric_constant": 2.09, "static_dielectric_constant": 3.56, "mean_born_charges_e": {"B": 2.24, "O": -1.56, "Si": 3.16}}, "run_times": ["r²SCAN+rVV10 relaxation, perturbation theory with a field and Allen–Feldman sums in our DFT code (98 atoms): 584 s on 16 vCPUs (AMD EPYC)."]}